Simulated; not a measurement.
{"formula": "Sc5Ga3", "space_group": "C2/m", "property": "barrier to an atom's migration", "of": {"atom": "Sc", "mechanism": "vacancy", "path": "the easiest"}, "method": {"name": "r²SCAN in a supercell, on paths from nudged elastic bands in the learned potential PET-OMat", "program": "The DFT code, with UPET 0.3.1 and ASE 3.30 for the paths", "known_error": "For vacancies in eight pure metals in our tests, plain r²SCAN missed measured barriers by 0.12 eV on average."}, "notes": ["The barrier is the least energy, above the lowest form of one isolated vacancy, at which the hops that were found join into an endless path. The energy to make the vacancy, its binding to other defects, and zero-point motion are left out.", "The supercell has 48 atoms and repeats every 9.9 Å, with the crystal's lattice held. The vacancy is neutral, since the crystal is a metal.", "The potential's own figures and the size corrections come from structures that the learned potential PET-OMat relaxed and DFT didn't. The potential was trained on PBE.", "Only hops between Sc's own sites were tried, though in an alloy a path through another element's may be lower.", "Each energy has its own size correction, for the strain between the defect and its periodic copies, which the potential finds in a cell of 288 atoms.", "PET-OMat takes no spins as input, and learned mostly from parallel ones.", "An element's sites are numbered in the order in which the structure lists them.", "The search follows a limited number of forms and hops, and can miss a lower path.", "Fixed settings of the search for hops, unless a run says otherwise: BFGS relaxes the defect's forms to 0.015 eV/Å or for 150 steps, whichever comes first. Each hop is first relaxed halfway along, in up to 5 of the roomiest ways past the atoms in between. Only hops that may bear on a barrier, and a few more, get a band, by one of those ways. Another way gets one only if its middle lies below that band's top, so a lower way can be missed. A band starts with 5 to 9 images between its ends, and has springs of 1 eV/Å² and the improved tangent. FIRE moves it to 0.3 eV/Å or for 25 steps, and then, with its top image climbing and looser limits for the others, to 0.04 eV/Å or for 80 steps. A band that passes a resting place is split there. A top image that hasn't settled is then moved on its own, by BFGS. A hop is given up if its ends relax to other places, if over 0.12 eV/Å is left on its top image, or if an atom jumps over 2.2 Å between images. In a larger cell BFGS relaxes each form and saddle to 0.01 eV/Å or for 110 steps, with a saddle kept from moving along its unstable mode, or along its band if none is found. It counts as lost there if its fastest atom's distance to one of its 4 nearest neighbours changes by over 0.3 Å. Any band still running 120 minutes into the search is stopped, and so is any relaxation at 180 minutes.", "Fixed settings of the denser bands in PET-OMat: up to 12 hops that still have no saddle, and may decide the easiest path or the barrier that was asked for, get such bands from two starts, and keep the lower. Those have 7 to 35 images between their ends, whatever number the run has set, and springs of 5 eV/Å². FIRE moves them whole for up to 250 steps, and only then do their top images climb, by BFGS. They are given up 220 minutes into the search, and in this potential the search's other two limits on time are 180 minutes longer than usual.", "Fixed settings of DFT's correction of a hop: it takes up to 10 quasi-Newton steps, which start from the potential's force constants and move no atom over 0.2 Å. They end once the next is predicted to change the energy by under 0.02 eV, or 0.06 after the last that is allowed, and that change is added. A saddle whose first forces reach 0.15 eV/Å (rms) is also tested by a step off it, if any step is left."], "caution": "The crystal's structure or ground state is in some doubt; see the notes after the results.", "values": {"barrier_eV": 0.78, "path_crosses_the_crystal": "along c", "hops_calculated_in_DFT": [{"between": "Sc1 and Sc2", "length_Å": 3.01, "direction": "in the bc plane", "saddle_above_the_lowest_form_eV": 0.78}], "energy_above_the_lowest_form_eV": {"Sc1": 0.0, "Sc2": 0.01, "Sc3": 0.05, "Sc4": 0.07}, "neighbours_of_the_moving_atom": {"at_the_limiting_saddle": "3 Ga at 2.71 Å and 3 Sc at 3.20 Å", "nearest_other_atom_there": "Ga at 3.33 Å", "nearest_Ga_there_had_they_not_moved": "2.46 Å", "nearest_Ga_when_it_is_on_its_lattice_site": "6 at 2.81 to 2.99 Å"}, "size_correction_in_the_barrier_eV": 0.04, "by_the_learned_potential_alone": {"barrier_eV": 0.65, "energies_along_the_limiting_hop_without_size_correction_eV": [0.0, 0.12, 0.43, 0.61, 0.46, 0.15, 0.02], "limiting_hop_bows_by_Å": 0.0}}, "structure": {"cell": {"a": 8.053, "b": 13.935, "c": 5.958, "beta": 91.52}, "sites": [["Sc", "4g", 0, 0.1499, 0], ["Sc", "4h", 0, 0.1825, 0.5], ["Sc", "4i", 0.2667, 0, 0.2634], ["Sc", "8j", 0.1236, 0.3798, 0.2415], ["Ga", "4i", 0.0943, 0, 0.6961], ["Ga", "8j", 0.2, 0.2989, 0.783]], "relaxed_in": "r²SCAN", "starting_structure": "a calculated one from the Materials Project"}, "ground_state": {"method": "r²SCAN", "program": "dft", "energy_above_hull_meV_per_atom": 9, "magnetic_order": "ferromagnetic", "kind_of_order_is_decided_in_this_method": false}, "notes_on_the_results": {"notes": ["As the potential relaxes it, without DFT, the vacancy is lowest at Sc1. It is 0.06 eV higher at Sc2, 0.12 eV higher at Sc4 and 0.13 eV higher at Sc3.", "The supercell's net moment is 0.0 μB with the vacancy at rest, and 1.5 at the saddle. Each was started from one pattern of spins, and other states of the spins or orbitals, which weren't searched, could shift the barrier.", "On the potential's vacancy and saddle, r²SCAN found forces of 0.08 eV/Å (rms). Relaxing them in r²SCAN moved atoms by up to 0.15 Å. That took 1 step for the vacancy and 1 step for the saddle.", "Of 17 candidate hops, the potential has a finished band for 11. With no correction for the cell's size, it has the limiting hop's top at 0.61 eV. The lowest hops that this calculation left to the potential are one from Sc4 to Sc4, of 3.46 Å along [102], with its top at 0.89 eV; one from Sc2 to Sc4, of 3.32 Å, at 0.91 eV; one from Sc1 to Sc3, of 3.36 Å, at 0.97 eV. Those with no finished band include one from Sc1 to Sc4, of 3.64 Å along ⟨122⟩, whose roughly relaxed middle lies at 1.28 eV.", "No barrier is given for all three directions, since the lowest path that was found between Sc's own sites needs a hop of 3.49 Å, while Ga's lie 2.80 Å from them, so that a cycle of jumps through those, which isn't tried, may be lower.", "In the supercell the potential has 0.61 eV for the saddle that limits its own easiest path, and on the same structures, with no atom moved, a second potential, MACE-MPA-0, has 0.73 eV.", "The remaining notes are on the crystal's structure and ground state.", "The magnetic order is undecided, since a rougher run with opposed spins, which are slight within the atomic spheres, ended near or below parallel spins and wasn't followed up. DFT often gives a metal weak moments that the real one lacks, so this one's may not be real."]}, "run_times": {"this_property": ["The learned potential PET-OMat, relaxations and nudged elastic bands for a vacancy's hops, then single points of the smaller cell in MACE-MPA-0 (47 atoms, at least 11 paths, minima and saddles relaxed again with 287 atoms): 4.7 min on 16 vCPUs (Intel Xeon).", "The learned potential PET-OMat, finite-difference Hessian to precondition DFT's steps, 5 runs (47 atoms): 31 to 33 s each on 4 vCPUs (AMD EPYC), summing to 2.6 min.", "r²SCAN single point, 13 runs (47 atoms, 54 k-points, spin-polarised): 8.7 to 32 min each on 16 vCPUs (Intel Xeon), summing to 3.7 h.", "Together these used 60 vCPU-hours."]}}